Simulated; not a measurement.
{"formula": "GaPaV2O8", "space_group": "Cmmm", "property": "magnetic ground state among collinear orders", "method": {"name": "r²SCAN", "program": "dft", "known_error": "On insulators without a U in our tests, it told rightly whether a magnet has a net moment or is an antiferromagnet in 124 of 135, missed measured ordered moments by 0.4 μB on average, and gave an order to 9 of 22 that really have none. Its competing phases and elements may have used any of our builds. Put on one zero, their energies agreed within 0.13 meV per atom in nine of ten, but about one magnetic run in fifty ended in another state."}, "notes": ["The moments are spins alone, and a site's is that within a sphere whose radius is about 0.4 of its atom's shortest bond.", "The values with spin–orbit coupling rest on a further run, with no atom moved and the spins started along c. All the others leave it out.", "Few compounds of Pa have been made, so a missing competing phase is likelier than usual."], "caution": "Some of these results are doubtful; see the notes after them.", "values": {"magnetic_order": "antiferromagnetic", "kind_of_order_is_decided_in_this_method": true, "net_moment_μB_per_formula_unit": 0.0, "site_moments_μB": {"V": [0.74, -0.74]}, "with_spin_orbit": {"sizes_of_spin_moments_μB": {"V": 0.75}}, "without_it_on_the_same_k_points": {"sizes_of_spin_moments_μB": {"V": 0.74}}, "list_of_orders": [{"order": "the ground state's order (spins opposed in all of the V–V pairs at 2.89 Å, none at 3.49 Å and none at 4.59 Å)", "energy_meV_per_magnetic_atom": -10.5}, {"order": "spins opposed in all of the V–V pairs at 2.89 Å, none at 3.49 Å and half at 4.59 Å", "energy_meV_per_magnetic_atom": -9.9}, {"order": "spins opposed in all of the V–V pairs at 2.89 Å, none at 3.49 Å and all at 4.59 Å", "energy_meV_per_magnetic_atom": -9.5}, {"order": "spins opposed in all of the V–V pairs at 2.89 Å, all at 3.49 Å and none at 4.59 Å", "energy_meV_per_magnetic_atom": -7.2}, {"order": "parallel spins", "energy_meV_per_magnetic_atom": 0}]}, "structure": {"cell": {"a": 6.424, "b": 6.58, "c": 6.342}, "sites": [["Ga", "2a", 0, 0, 0], ["Pa", "2d", 0, 0, 0.5], ["V", "4l", 0, 0.5, 0.2233], ["O", "4i", 0, 0.3054, 0], ["O", "4j", 0, 0.3168, 0.5], ["O", "8o", 0.2113, 0, 0.2262]], "relaxed_in": "r²SCAN", "starting_structure": "a calculated one from the Alexandria database"}, "ground_state": {"method": "r²SCAN", "program": "dft", "energy_above_hull_meV_per_atom": 105}, "notes_on_the_results": {"notes": ["By their coarse meshes of k-points, the list's energies can be several meV off.", "Spins are opposed in all of the V–V pairs at 2.83 Å and in none at 3.51 Å. The spins form (001) layers 2.8 to 3.5 Å apart, two up and two down.", "This is the lowest state found from 13 collinear starts. The list's distances and energies, per V, are from rougher runs with fewer k-points, on the structure relaxed from parallel spins. With the two compared states relaxed and with the full k-points, this state lies 21 meV per V below parallel spins. The list leaves out further states, from −7.0 up.", "Without a U, the gap in r²SCAN of a compound with moments on an open d shell can be several times too narrow."]}}